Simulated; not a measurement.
{"formula": "C32H24N2O8Rh2", "space_group": "C2/m", "property": "effective masses", "method": {"name": "r²SCAN+rVV10 without spin–orbit coupling or phonons, as the bare bands' conductivity masses, averaged over each edge's carriers at 300 K", "program": "The DFT code and BoltzTraP2 26.3.1", "known_error": "We have no test on the edges of a gap that may lie between d levels, whose masses depend strongly on the functional."}, "notes": ["A carrier's mass is the harmonic mean over directions.", "The distance to the next band is the least at one k-point, among the states within 0.1 eV of the edge.", "Values are capped at 50 mₑ. A heavier mass is only rough, and the interpolation's noise can make it far too light.", "Coordinates of k are in the reciprocal axes of the conventional cell.", "The remaining notes are on the crystal's structure and ground state.", "In our tests on compounds of Rh, Ir, Pd, Pt or Au with oxygen or a halogen, the gap in r²SCAN+rVV10 was typically 30 to 50% narrower than HSE06's, which may itself be too wide."], "caution": "Some of these results are doubtful; see the notes after them.", "structure": {"cell": {"a": 16.871, "b": 9.508, "c": 11.968, "beta": 125.39}, "sites": [["N", "4g", 0, 0.1456, 0], ["H", "4i", 0.0581, 0, 0.2996], ["H", "4i", 0.3211, 0, 0.2232], ["H", "8j", 0.0321, 0.2257, 0.7679], ["H", "8j", 0.1197, 0.275, 0.4251], ["H", "8j", 0.1488, 0.133, 0.1434], ["H", "8j", 0.1607, 0.2741, 0.6597], ["H", "8j", 0.2104, 0.2248, 0.8835], ["Rh", "4g", 0, 0.374, 0], ["C", "4i", 0.0203, 0, 0.754], ["C", "4i", 0.2207, 0, 0.8867], ["C", "4i", 0.3254, 0, 0.9423], ["C", "4i", 0.3378, 0, 0.3256], ["C", "4i", 0.3849, 0, 0.5905], ["C", "4i", 0.4194, 0, 0.7362], ["C", "8j", 0.0825, 0.0727, 0.0795], ["C", "8j", 0.0705, 0.127, 0.7898], ["C", "8j", 0.1286, 0.373, 0.4771], ["C", "8j", 0.1518, 0.3732, 0.6089], ["C", "8j", 0.1704, 0.1269, 0.8561], ["O", "8j", 0.0654, 0.3813, 0.2059], ["O", "8j", 0.134, 0.3811, 0.0379]], "relaxed_in": "r²SCAN+rVV10", "starting_structure": "a measured one from the Crystallography Open Database"}, "values": {"electron_mass_mₑ": 2.8, "electron_masses_by_direction_mₑ": {"along b": 0.96, "at 15° from the normal to the ab plane": "over 50", "at 15° from a": "over 50"}, "electron_density_of_states_mass_mₑ": 5.6, "effective_density_of_conduction_states_at_300_K_per_cm3": 3.3e+20, "conduction_bottom_at": "zone-boundary point k = (1, 0, 0)", "distance_to_the_next_conduction_band_eV": 0.43, "hole_mass_mₑ": 2.5, "hole_masses_by_direction_mₑ": {"along b": 0.85, "across that direction": "over 50"}, "hole_density_of_states_mass_mₑ": 8.1, "effective_density_of_valence_states_at_300_K_per_cm3": 5.7e+20, "valence_top_at": "zone-boundary point k = (0, 0, 0.5)", "distance_to_the_next_valence_band_eV": 0.0}, "ground_state": {"method": "r²SCAN+rVV10", "program": "dft", "energy_above_hull_meV_per_atom": 210, "magnetic_order": "none"}, "notes_on_the_results": {"notes": ["Electrons, whose edge lies at the zone-boundary point k = (1, 0, 0): 0.96 mₑ along b, 71 at 15° from the normal to the ab plane and 190 at 15° from a, with a harmonic mean of 2.82. Their density-of-states mass, with all bands and valleys, is 5.60 mₑ. At the edge's own wavevector, the next band lies 0.52 eV higher. Among the states within 0.1 eV of the edge, that vertical distance falls to about 0.43 eV.", "The valence band comes within 0.02 eV of its top at the zone-boundary point k = (1, 0, 0) too.", "Holes, whose edge lies at the zone-boundary point k = (0, 0, 0.5): 0.85 mₑ along b and over 340 across that direction, with a harmonic mean of 2.55. Their band comes within 0.02 eV of that edge at the zone-boundary point k = (1, 0, 0), where the gap counts as direct. Their density-of-states mass, with all bands and valleys, is 8.05 mₑ. At the edge's own wavevector, the next band lies 0.08 eV lower. Among the states within 0.1 eV of the edge, that vertical distance falls to zero.", "The gap of these bands, 1.66 eV, is well under HSE06's with spin–orbit coupling, 2.82, but HSE06 can overstate the gaps of such compounds, so either may be the nearer.", "The remaining notes are on the crystal's structure and ground state.", "Its volume ends 6% smaller than in the measured structure from which it began. The calculation leaves out thermal and zero-point expansion."]}, "run_times": {"this_property": ["r²SCAN+rVV10 single point with band energies, 7 runs (68 atoms, 16 k-points): from 11 s (bands at 1 k-point) to 88 s (bands at 320 k-points) on 16 vCPUs (AMD EPYC), summing to 5.6 min.", "BoltzTraP2, band interpolation and Boltzmann transport (68 atoms, 4 bands, 516 irreducible k-points): 8 s on 4 vCPUs (Intel Xeon).", "Together these used 90 vCPU-minutes."]}}